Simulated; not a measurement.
{"material": "amorphous HfO₂", "defect": "interstitial Na", "method": "These results are calculated by density functional theory, in the hybrid HSE06 unless a key names another functional. The film is modelled by 6 periodic cells, with no surface, which were chosen from 12 for a low energy and a wide gap. First the learned potential PET-MAD-S 1.6 quenched them from the melt at about 70 K/ps, with springs to keep hot anions from pairing. r²SCAN then aged each by keeping whichever of over 100 local disturbances lowered it, and r²SCAN+rVV10 relaxed it to zero stress. Plain r²SCAN then relaxed its atoms once more. Each site is a random hollow of a cell. The film only relaxes about the defect, and isn't melted or annealed with it, so an impurity that was there during growth may be bonded otherwise. The search can move the defect by a bond or more, and to another place at each charge. Our plane-wave PAW DFT code relaxed each charge at fixed volume and spin, first in r²SCAN (500 eV) from distorted starts and from the neighbouring charges' structures, and then in HSE06 (450 eV) from the best of those, at Γ. Spin–orbit coupling and zero-point motion are left out. Charged cells have Kumagai and Oba's correction, and vertical levels that of Gake et al., both in our own code, with the film's dielectric constants from perturbation theory in r²SCAN, at Γ in one to three of its cells.", "known_error": "In our tests, mostly on vacancies, H and main-group guests in oxides and nitrides, a site's thermodynamic level in HSE06 moved by 0.05 eV in VASP at the same structures (root mean square), by 0.2 in a cell four times as large, and by 0.2 with 60% more starts, which moved a mean of six sites by 0.1. Most hardly moved, and a few by 1 eV or more. Those starts moved HSE06's vertical levels by 0.4 eV, and formation energies in both HSE06 and r²SCAN by 0.2, apart from two sites in Si₃N₄. Where we compared them, HSE06's gaps of such cells lay from about 1.5 eV under measured ones (SiO₂ and AlN) to about 1 over (Nb₂O₅), so whether a level near an edge is in a real film's gap isn't settled.", "check_against_measurements": "In HSE06, eleven vertical levels in amorphous oxides were 0.9 eV from measured absorption, photoemission and detrapping energies (root mean square), which misses our bar of 0.6, though an absorption also has the attraction that these leave out. The error in a change was 1.2 eV, against 2.1 for predicting none. HSE06's thermodynamic levels in two silicate glasses failed against redox potentials in melts: under 80% of pairs were in order, and changes were worse than predicting none. A melt compensates each charge and these cells don't, and the errors follow the defect's charge, by about 1 eV for each unit.", "definitions": "A level is the Fermi level at which two relaxed charges are equal in energy, whatever barrier lies between them. A vertical level keeps the atoms of its first charge, and has no attraction between electron and hole. Each method's edges are its own highest filled and lowest empty levels of the same cell with nothing added. They can be tail states, and they and the film's own traps can lie on the miscoordinated atoms that a fast quench leaves. U is the level at which a charge gains an electron less that at which it loses one. It is given only at sites where every carrier is on or beside the defect, and the spin on the Na changes in both steps with no bond between anions made or broken, so its mean needn't be the difference of the mean levels. A carrier counts as spread if under about half of it lies in a sphere of 15 atoms' volume. So small a cell can't hold a shallow, hydrogen-like state. A state with no unpaired electron is spin-restricted. Each method has its own state of each charge, which is the lowest that it found, except that one with a spread carrier has to be 0.7 eV lower to count, and one with a carrier trapped elsewhere 0.5 eV. Charges that weren't tried can be lower, as the film itself can trap further carriers. A bond is any contact within 0.45 Å of the covalent radii's sum that no third atom bridges at over 80°. Formation energies have the Fermi level at the method's own valence edge, and exchange atoms with bcc Na. They leave out what the glass itself gained, where undoing the defect shows a gain. If the Na held all the change, its formal valence would be the charge. An atom's spin or share is that in its Voronoi cell.", "charges_tried": ["+1", "0"], "site": "2 of 6", "place_angstrom": [5.31, 10.55, 0.19], "the_host_cells_atoms_by_number_of_bonds_in_r2scan": {"Hf": {"6": 9, "7": 20, "8": 6, "9": 1}, "O": {"2": 1, "3": 37, "4": 32, "5": 2}}, "structure_before_relaxing_made_from_the_r2scan_host": {"lattice_angstrom": [[10.716, 0.198, -0.135], [0.195, 10.856, 0.181], [-0.131, 0.181, 10.721]], "positions_angstrom": {"Hf1": [1.67, 3.96, 5.41], "Hf2": [6.84, 9.04, 3.73], "Hf3": [1.4, 0.49, 5.13], "Hf4": [10.37, 1.7, 2.47], "Hf5": [6.75, 5.89, 2.44], "Hf6": [5.94, 1.47, 8.75], "Hf7": [9.3, 11.17, 10.78], "Hf8": [10.06, 5.91, 7.61], "Hf9": [9.34, 3.9, 4.69], "Hf10": [2.89, 4.46, 9.14], "Hf11": [5.9, 4.32, 7.35], "Hf12": [5.94, 4.17, 10.67], "Hf13": [2.96, 1.64, 7.52], "Hf14": [10.06, 9.2, 4.92], "Hf15": [5.26, 6.97, 9.06], "Hf16": [3.14, 9.58, 9.57], "Hf17": [7.66, 6.71, 5.67], "Hf18": [6.6, 9.41, 0.5], "Hf19": [2.44, 4.19, 1.81], "Hf20": [4.82, 9.37, 6.46], "Hf21": [9.97, 4.2, 0.06], "Hf22": [1.61, 8.99, 2.24], "Hf23": [10.19, 6.52, 2.88], "Hf24": [7.77, 9.19, 8.01], "Hf25": [6.88, 1.93, 2.2], "Hf26": [0.23, 10.12, 8.13], "Hf27": [4.4, 6.13, 4.87], "Hf28": [4.11, 7.13, 1.28], "Hf29": [2.0, 7.46, 6.84], "Hf30": [1.72, 1.21, 0.14], "Hf31": [8.98, 7.84, 10.76], "Hf32": [9.47, 2.66, 7.6], "Hf33": [4.57, 2.64, 4.63], "Hf34": [1.31, 6.86, 10.36], "Hf35": [4.22, 10.75, 2.73], "Hf36": [7.54, 0.67, 5.51], "O37": [5.91, 6.32, 6.53], "O38": [1.08, 9.46, 6.24], "O39": [8.3, 10.36, 4.19], "O40": [10.89, 7.74, 1.1], "O41": [1.42, 5.94, 8.25], "O42": [3.9, 3.96, 0.49], "O43": [8.36, 4.91, 6.44], "O44": [4.77, 8.72, 10.52], "O45": [1.63, 2.27, 1.87], "O46": [2.92, 12.92, 5.52], "O47": [9.86, 4.17, 8.78], "O48": [5.77, 6.01, 0.48], "O49": [3.08, 4.05, 3.8], "O50": [10.38, 2.18, 0.23], "O51": [2.34, 2.45, 9.4], "O52": [8.77, 2.79, 3.06], "O53": [10.02, 6.48, 9.68], "O54": [5.26, 10.09, 4.49], "O55": [4.22, 5.5, 7.98], "O56": [8.57, 6.46, 1.55], "O57": [6.48, 1.84, 4.32], "O58": [3.57, 8.38, 7.98], "O59": [6.67, 10.97, 7.29], "O60": [7.33, 10.84, 9.79], "O61": [0.13, 5.08, 4.43], "O62": [7.0, 8.8, 5.87], "O63": [0.42, 2.4, 4.34], "O64": [8.83, 2.14, 5.75], "O65": [1.35, 4.74, 10.56], "O66": [10.68, 10.97, 4.02], "O67": [6.36, 8.0, 1.96], "O68": [7.37, 2.75, 7.96], "O69": [8.59, 9.35, 1.06], "O70": [3.64, 8.67, 2.54], "O71": [2.53, 3.62, 7.25], "O72": [4.54, 1.8, 2.78], "O73": [8.55, 0.98, 1.52], "O74": [10.65, 4.05, 6.44], "O75": [2.51, 5.83, 5.66], "O76": [3.22, 0.0, 0.67], "O77": [6.55, 5.36, 8.98], "O78": [4.63, 5.95, 2.85], "O79": [8.79, 7.82, 4.11], "O80": [1.26, 8.44, 8.75], "O81": [4.18, 0.38, 8.78], "O82": [0.54, 10.55, 1.32], "O83": [3.32, 10.74, 6.54], "O84": [2.19, -0.24, 3.37], "O85": [8.21, 5.38, 3.88], "O86": [5.37, 4.34, 5.25], "O87": [2.31, 6.24, 1.68], "O88": [6.34, 3.89, 2.11], "O89": [6.27, 7.04, 4.18], "O90": [4.9, 2.24, 6.76], "O91": [5.87, 8.63, 8.04], "O92": [10.81, 4.87, 1.8], "O93": [6.27, 1.91, 0.17], "O94": [0.72, 1.14, 7.0], "O95": [8.09, 4.01, 0.23], "O96": [6.27, 10.57, 2.16], "O97": [10.72, 7.36, 6.23], "O98": [2.37, 8.43, 0.4], "O99": [3.75, 7.97, 5.53], "O100": [9.25, 10.14, 6.7], "O101": [8.51, 7.34, 7.49], "O102": [0.61, 8.02, 3.7], "O103": [9.55, 9.42, 9.36], "O104": [4.92, 3.32, 8.99], "O105": [7.22, 8.08, 9.89], "O106": [3.35, 6.57, 10.04], "O107": [1.63, 10.9, 9.43], "O108": [9.58, 1.03, 8.72], "Na109": [5.31, 10.55, 0.19]}}, "gap_in_hse06_ev": 5.43, "gap_in_r2scan_ev": 4.33, "levels": [{"charges": "+1/0", "above_valence_edge_in_hse06_ev": 4.47, "below_conduction_edge_in_hse06_ev": 0.96, "above_valence_edge_in_r2scan_ev": 3.68, "notes_on_hse06": ["Here a carrier lies mainly on the film's atoms beyond the defect's first neighbours at charge 0, in a trap that the film has anyway or that the defect made."]}], "states_in_hse06": [{"charge": "+1", "unpaired_electrons": 0, "lowest_of_the_charges_tried_at_fermi_levels": "below 4.47 eV", "formation_energy_in_r2scan_ev": -3.37, "correction_included_in_hse06_ev": 0.2, "bonds_of_the_added_Na": "O at 2.16, O at 2.20, O at 2.21, O at 2.34, O at 2.47, O at 2.51, O at 2.66 Å", "unpaired_electrons_tried_in_either_method": [0], "starts": {"HSE06": 1, "r²SCAN": 7}, "largest_force_ev_per_angstrom": 0.044, "relaxed_positions_of_atoms_that_moved_over_0.15_angstrom": {"Hf30": [1.49, 1.14, 0.09], "O76": [3.06, 0.01, 0.74], "O95": [8.14, 4.18, 0.23], "O107": [1.74, 10.94, 9.28], "Na109": [4.44, 12.68, 0.48]}}, {"charge": "0", "unpaired_electrons": 1, "carriers": "some trapped elsewhere in the film", "lowest_of_the_charges_tried_at_fermi_levels": "above 4.47 eV", "formation_energy_in_r2scan_ev": 0.31, "bonds_of_the_added_Na": "O at 2.19, O at 2.20, O at 2.23, O at 2.33, O at 2.47, O at 2.51, O at 2.65 Å", "atoms_with_most_spin": [{"atom": "Hf7", "spin": 0.28, "from_the_added_atom_angstrom": 5.3, "bonds": "O at 2.02, O at 2.12, O at 2.12, O at 2.23, O at 2.26, O at 2.27, O at 2.28 Å"}, {"atom": "Hf30", "spin": 0.24, "from_the_added_atom_angstrom": 2.9, "bonds": "O at 2.02, O at 2.07, O at 2.09, O at 2.13, O at 2.13, O at 2.21 Å"}], "unpaired_electrons_tried_in_either_method": [1], "starts": {"HSE06": 2, "r²SCAN": 15}, "largest_force_ev_per_angstrom": 0.019, "relaxed_positions_of_atoms_that_moved_over_0.15_angstrom": {"Hf30": [1.43, 1.05, 0.05], "O45": [1.54, 2.25, 1.75], "O76": [3.05, -0.04, 0.73], "O82": [0.46, 10.54, 1.53], "O95": [8.14, 4.16, 0.2], "O107": [1.85, 11.0, 9.15], "Na109": [4.39, 12.68, 0.48]}}]}